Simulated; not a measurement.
{"formula": "FeCr2O4", "space_group": "Fd-3m", "property": "relaxed structure and ground state", "method": {"name": "revPBE+D3", "program": "dft", "in_general": "The crystal is relaxed with density functional theory in a plane-wave PAW code, using revPBE+D3, with spin. That is revPBE, a GGA functional, with the D3(BJ) correction for dispersion forces. DFT starts from a learned potential's guess (PET-MAD or PET-OMat) where that lies near the starting structure, and from the starting structure too where the guess goes far. A few collinear magnetic orders are tried wherever a moment survives, and the relaxation keeps the starting symmetry unless such an order lowers it. All this is at 0 K, for perfectly ordered crystals, without zero-point energy, spin–orbit coupling or a Hubbard U.", "caveats": ["The ground state's runs didn't search the filling of the open d or f shell, so a state of lower energy, perhaps with a gap, may have been missed."]}, "caution": "Some of these results are doubtful; see the notes after them.", "structure": {"origin_choice": 2, "cell": {"a": 8.334}, "sites": [["Fe", "8a", 0.125, 0.125, 0.125], ["Cr", "16d", 0.5, 0.5, 0.5], ["O", "32e", 0.2605, 0.2605, 0.2605]], "relaxed_in": "revPBE+D3", "starting_structure": "a measured one from the Crystallography Open Database", "before_relaxation": {"space_group": "Fd-3m", "origin_choice": 2, "cell": {"a": 8.376}, "sites": [["Fe", "8a", 0.125, 0.125, 0.125], ["Cr", "16d", 0.5, 0.5, 0.5], ["O", "32e", 0.2627, 0.2627, 0.2627]]}}, "values": {"volume_Å3_per_atom": 10.34, "density_g_per_cm3": 5.14, "formation_energy_eV_per_atom": -1.654, "band_gap_eV": 0.0, "magnetic_order": "ferrimagnetic", "net_spin_moment_μB_per_formula_unit": 1.0, "largest_atomic_spin_moment_μB": 3.09}, "measured": ["Measured at an unlisted temperature: a = 8.376 Å (Lenaz et al., Physics and Chemistry of Minerals, 2004; COD 9007325). The relaxed volume is 1.5% smaller. In the measured cell, the relaxed fractional coordinates put every atom within 0.04 Å of its measured place."], "notes_on_the_results": {"notes": ["Relaxed FeCr₂O₄: space group Fd-3m, 14 atoms in the primitive cell, 10.34 Å³ per atom, 5.14 g/cm³", "Neighbours: Fe has 4 O at 1.96 Å [FeO₄ tetrahedron]. Cr has 6 O at 2.00 Å [CrO₆ octahedron, angles 85 to 95°]. O has 1 Fe at 1.96 Å and 3 Cr at 2.00 Å. The shortest Cr–Cr distance is 2.95 Å, Fe–Cr 3.46 Å and Fe–Fe 3.61 Å.", "Formation energy: −1.654 eV per atom, from ferromagnetic bcc Fe (space group Im-3m), antiferromagnetic bcc Cr (space group Im-3m) and O₂ molecules.", "D3's coefficients for Fe aren't steady in this crystal. As its lengths go from 85% to 102%, their change moves D3's energy by 98 meV per atom, by the program s-dftd3. In our tests of HSE06+D3, crystals in which it moved by over 8 meV per atom typically came out 2% larger in volume than in r²SCAN+rVV10, and others 3% smaller. So this cell and its energy may be false.", "Magnetism: undecided, since the lowest states are too close to rank with confidence. One has a net moment of 2.0 μB per formula unit, and the results here are for another, which is ferrimagnetic, with a net moment of 1.00 μB per formula unit (μ₀M = 0.161 T). Spins are opposed in half of the Cr–Cr pairs at 2.95 Å and in 3/4 of the Cr–Fe pairs at 3.46 Å. The moments within atomic spheres, whose radii are about 0.4 of each atom's shortest bond and so grow with it, are Fe 3.09; Cr 2.34 and −2.34; O 0.06 μB.", "This is the lowest state found from 19 collinear starts. On the structure relaxed from parallel spins, rougher runs with fewer k-points give the states these energies in meV per Fe or Cr atom, by the share of pairs that are opposed: Cr opposed to Fe (none of Cr–Cr at 2.97 Å, all of Cr–Fe at 3.48 Å and none of Fe–Fe at 3.63 Å), −123; this order (half of Cr–Cr at 2.97 Å, 3/4 of Cr–Fe at 3.48 Å and none of Fe–Fe at 3.63 Å), −119; 2/3 of Cr–Cr at 2.97 Å, half of Cr–Fe at 3.48 Å and half of Fe–Fe at 3.63 Å, −98; parallel, 0. With each relaxed and with the full k-points, this state lies 129 meV per Fe or Cr atom below parallel spins. The order that is lowest in the list ends 3.1 meV per Fe or Cr atom above this one. The list leaves out further states, from −95 up.", "The Fe ions lie on a symmetry axis with their d level partly filled. Uniform strains that split it led to no clearly lower state, but no run started from a Jahn–Teller distortion that alternates from ion to ion. So revPBE+D3 could have missed a gap that needs such a distortion, or an order of the orbitals or charges.", "This order strains the crystal by up to 1.6%, which is averaged out in the structure above.", "Band gap (revPBE+D3): none, so it is a metal. The density of states at the Fermi level, averaged over about 0.1 eV, is 0.81 per eV per atom. Its spin polarisation is 100%, in favour of the minority spin. It is a half-metal: the majority spin has a gap of 1.74 eV, with the Fermi level 1.04 eV above the gap's lower edge."], "on_the_method": {"caveats": ["D3's coefficients for Fe aren't steady in this crystal. As its lengths go from 85% to 102%, their change moves D3's energy by 98 meV per atom, by the program s-dftd3. In our tests of HSE06+D3, crystals in which it moved by over 8 meV per atom typically came out 2% larger in volume than in r²SCAN+rVV10, and others 3% smaller. So this cell and its energy may be false.", "D3's coefficients change steeply with this crystal's size, which may have given it a false cell, energy, modulus or magnetic order."]}}, "run_times": {"this_calculation": ["revPBE+D3 single point, 25 runs: from 3 s (14 atoms, 5×5×5 k-mesh, light settings) to 60 s (14 atoms, 5×5×5 k-mesh, spin-polarised, light settings) on 4 vCPUs (Intel Xeon), summing to 10 min.", "revPBE+D3 single point, 2 runs (spin-polarised): 18 s (14 atoms, 676 k-points) and 19 s (28 atoms, 64 k-points, light settings) on 16 vCPUs.", "revPBE+D3 relaxation, 4 runs (spin-polarised): from 17 s (14 atoms, 7×7×7 k-mesh, 5 steps) to 6.6 min (28 atoms, 150 k-points, 7 steps) on 16 vCPUs, summing to 8.7 min.", "revPBE+D3 single point with band energies, 3 runs (14 atoms, 676 k-points, spin-polarised): from 12 s (bands at 24 k-points) to 20 s (bands at 162 k-points) on 16 vCPUs (AMD EPYC), summing to 46 s.", "s-dftd3, D3 dispersion energies at several volumes (14 atoms): 1 s on 4 vCPUs (AMD EPYC).", "Together these used 3.4 vCPU-hours."]}}